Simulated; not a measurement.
{"formula": "Fe6Ge2C", "space_group": "P4/mmm", "property": "relaxed structure and formation energy", "method": {"name": "r²SCAN", "program": "dft", "known_error": "On magnetic metals in our tests, it missed measured formation enthalpies by 0.08 eV per atom and volumes by 2% on average. Its competing phases and elements may have used any of our builds. Put on one zero, their energies agreed within 0.13 meV per atom in nine of ten, but about one magnetic run in fifty ended in another state."}, "notes": ["A learned potential took the relaxation's first steps, and DFT finished it. No distortion of lower symmetry was looked for, except any that an order of spins or orbitals brings, so the crystal may be unstable against one.", "The hull is built from a list of measured and predicted phases of these elements, in the same method. Most of those were relaxed by a learned potential and then loosely by DFT, which in a few left the potential's cell as it was.", "In our tests the cohesive energies of 22 transition metals missed by 0.4 eV per atom on average, and a compound carries its elements' errors in proportion.", "The states at the Fermi level are averaged over about 0.1 eV.", "A label such as Fe1 counts that element's sites, in the structure's order.", "Our list of phases has no other structure of this formula, so none was compared.", "r²SCAN puts the magnetic metals Cr, Fe and Co too low in energy beside many of their compounds, so one that has been made can seem unstable, most of all where that element is among its competing phases. In our tests, the formation energies of CoSb, Co₂P, Zr₂Co, HfCo₂, FeGe, FeSi and Cr₃Si lay about 0.1 to 0.2 eV per atom above measured ones, but those of Pt's alloys with Cr or Fe (CrPt₃, FePt, FePt₃ and Fe₃Pt) lay about as far below.", "r²SCAN can give a metal moments that are too large, or that the real one lacks, and can choose the wrong order."], "caution": "Some of these results are doubtful; see the notes after them.", "values": {"formation_energy_eV_per_atom": 0.088, "energy_above_hull_meV_per_atom": 155, "cohesive_energy_eV_per_atom": 4.73, "band_gap_eV": 0.0, "states_at_fermi_level_per_eV_per_atom": 0.46, "unenhanced_sommerfeld_coefficient_mJ_per_K2_per_mol_of_atoms": 1.09, "density_g_per_cm3": 7.78, "volume_Å3_per_atom": 11.67, "magnetic_order": "ferrimagnetic", "kind_of_order_is_decided_in_this_method": false, "net_moment_μB_per_formula_unit": 5.85, "dimensions_of_bonding": 3, "is_polar": false, "nearest_neighbours_Å": {"Fe–C": 1.93, "Fe–Fe": 2.5, "Fe–Ge": 2.57}, "neighbours": {"Fe1": "8 Fe (4 at 2.50 and 4 at 2.73 Å) and 4 Ge at 2.57 Å [cuboctahedron]", "Fe2": "2 C at 1.93 Å (180° apart), 4 Ge at 2.66 Å and 8 Fe (4 at 2.73 and 4 at 2.74 Å)", "Fe3": "1 C at 1.94 Å, 8 Fe (4 at 2.50 and 4 at 2.74 Å) and 4 Ge at 2.73 Å", "Ge": "12 Fe (4 at 2.57, 4 at 2.66 and 4 at 2.73 Å) [cuboctahedron]", "C": "6 Fe (4 at 1.93 and 2 at 1.94 Å) [CFe₆ octahedron]"}, "shortest_distances_of_other_pairs_Å": {"Ge–Ge": 3.41}, "lowest_mixture_of_other_formulas": [{"formula": "Fe3Ge", "space_group": "Pm-3m", "share_of_atoms": 0.889, "formation_energy_eV_per_atom": -0.075, "structure_is_from": "the Materials Project"}, {"formula": "C", "share_of_atoms": 0.111}], "energy_above_that_mixture_meV_per_atom": 155}, "structure": {"cell": {"a": 3.856, "c": 7.067}, "sites": [["Fe", "2e", 0, 0.5, 0.5], ["Fe", "2f", 0, 0.5, 0], ["Fe", "2g", 0, 0, 0.275], ["Ge", "2h", 0.5, 0.5, 0.259], ["C", "1a", 0, 0, 0]], "relaxed_in": "r²SCAN", "before_relaxation": {"source": "a calculated one from the Alexandria database", "space_group": "P4/mmm", "cell": {"a": 3.786, "c": 7.041}, "sites": [["Fe", "2e", 0, 0.5, 0.5], ["Fe", "2f", 0, 0.5, 0], ["Fe", "2g", 0, 0, 0.27], ["Ge", "2h", 0.5, 0.5, 0.251], ["C", "1a", 0, 0, 0]]}}, "notes_on_the_results": {"notes": ["The formation energy is relative to ferromagnetic bcc Fe, diamond Ge and graphite.", "The magnetic order is undecided, since the lowest states are too close to rank with confidence."]}, "run_times": {"relaxation_and_ground_state": ["The learned potential PET-OMat, first guess at the structure, which DFT may not use (9 atoms): 10 s on 4 vCPUs (Intel Xeon).", "r²SCAN single point, 35 runs: from 7 s (9 atoms, 100 k-points, spin-polarised) to 44 s (9 atoms, 432 k-points, spin-polarised, light settings) on 4 vCPUs (AMD EPYC), summing to 11 min.", "r²SCAN single point, 12 runs (18 atoms, spin-polarised, light settings): from 11 s (256 k-points) to 42 s (216 k-points) on 16 vCPUs, summing to 3.2 min.", "r²SCAN relaxation, 7 runs (spin-polarised): from 15 s (9 atoms, 384 k-points, 6 steps) to 36 s (9 atoms, 384 k-points, 8 steps) on 16 vCPUs, summing to 2.8 min.", "r²SCAN single point with band energies (9 atoms, 810 k-points, bands at 205 k-points, spin-polarised): 11 s on 16 vCPUs (AMD EPYC).", "Together these used 2.4 vCPU-hours."]}}